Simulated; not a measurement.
{"formula": "MnPtZn2", "space_group": "I4/mmm", "property": "electric field gradients and quadrupole couplings", "method": {"name": "r²SCAN", "program": "dft", "known_error": "These runs use the DFT code's usual PAW data, as the ground state did."}, "notes": ["The gradients are for atoms at rest. Vzz is the tensor's principal value of largest size. A coupling is the size of eQVzz/h, for the isotope's tabulated quadrupole moment Q (Stone, IAEA, INDC(NDS)-0833, 2021).", "Spin–orbit coupling is left out, which can move the gradients at and beside Pt. In our tests it moved some heavy elements' by next to nothing, and Bi's in Bi₂Se₃ by over half.", "We haven't compared a gradient at Pt with measurement, so the known error doesn't cover it.", "The gradients are those of the magnetic state, whose order, uneven filling of the orbitals or slight distortion can give a site a gradient or an asymmetry that the structure's symmetry forbids. Where it makes a site's atoms differ, the largest is given. An NQR line leaves out the hyperfine field of that order, which would split it.", "The remaining notes are on the crystal's structure and ground state.", "r²SCAN can give a metal moments that are too large, or that the real one lacks, and can choose the wrong order."], "caution": "Some of these results are doubtful; see the notes after them.", "structure": {"cell": {"a": 3.856, "c": 7.634}, "sites": [["Mn", "2a", 0, 0, 0], ["Pt", "2b", 0, 0, 0.5], ["Zn", "4d", 0, 0.5, 0.25]], "relaxed_in": "r²SCAN", "starting_structure": "a calculated one from the Open Quantum Materials Database"}, "values": {"sites": {"Mn": {"Vzz_1e21_V_per_m2": 6.05, "asymmetry": 0.06, "isotope": "55Mn", "quadrupole_coupling_size_MHz": 48.3, "highest_NQR_line_MHz": 14.5}, "Pt": {"Vzz_1e21_V_per_m2": -6.83, "asymmetry": 0.23, "Vzz_axis": "at right angles to c"}, "Zn": {"Vzz_1e21_V_per_m2": -3.11, "asymmetry": 0.18, "isotope": "67Zn", "quadrupole_coupling_size_MHz": 9.16, "highest_NQR_line_MHz": 2.73}}}, "ground_state": {"method": "r²SCAN", "program": "dft", "energy_above_hull_meV_per_atom": 0, "magnetic_order": "antiferromagnetic"}, "notes_on_the_results": {"notes": ["By Löwdin's projections in the DFT code, Pt's d orbitals hold 9.27 electrons, and dxy + dx²−y² − (dxz + dyz)/2 − dz² is 0.00, with z along the axis of Vzz. These counts move charge from anions to cations, so they compare only between sites with like neighbours, and to about 0.03 electron. A positive imbalance makes Vzz more positive, but uneven p orbitals, which aren't counted, often outweigh it.", "The gradient at Pt is what is left of large parts that cancel.", "At Mn and Zn, a coarser mesh of k-points may change the gradient by up to a quarter, or by 0.04 × 10²¹ V/m² where it is small.", "The remaining notes are on the crystal's structure and ground state.", "In its magnetic order, a distortion strains the crystal by up to 1.8%, which is averaged out in the structure that is given."]}, "run_times": {"this_property": ["r²SCAN single point with electric field gradients (8 atoms, 3,872 k-points, spin-polarised): 98 s on 16 vCPUs (Intel Xeon).", "r²SCAN single point with electric field gradients on a coarser k-mesh as a check (8 atoms, 1,944 k-points, spin-polarised): 1.9 min on 16 vCPUs (Intel Xeon).", "r²SCAN single point (8 atoms, 882 k-points, spin-polarised): 35 s on 16 vCPUs (AMD EPYC).", "Together these used 66 vCPU-minutes."]}}